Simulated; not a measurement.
{"formula": "Cs2KRh(CN)6", "space_group": "P2_1/c", "property": "effective masses", "method": {"name": "r²SCAN without spin–orbit coupling or phonons, as the bare bands' conductivity masses, averaged over each edge's carriers at 300 K", "program": "The DFT code and BoltzTraP2 26.3.1", "known_error": "Our tests don't cover masses that fail their checks, or that are from a gap under 0.1 eV."}, "notes": ["Carrier masses, by BoltzTraP2 on the DFT code's bands in r²SCAN without spin–orbit coupling, whose gap is 5.83 eV. They are averaged over the carriers in all of a band edge's valleys at 300 K, with one relaxation time. Below, k is in the reciprocal axes of the conventional cell. The figures in these notes are only a guide, and aren't given as values.", "Values are capped at 50 mₑ. A heavier mass is only rough, and the interpolation's noise can make it far too light.", "The remaining notes are on the crystal's structure and ground state.", "The gap in r²SCAN is typically 20 to 30% too narrow, by our tests."], "caution": "Some of these results are doubtful; see the notes after them.", "structure": {"cell": {"a": 7.741, "b": 8.268, "c": 13.523, "beta": 124.19}, "sites": [["Cs", "4e", 0.2225, 0.0741, 0.748], ["K", "2a", 0, 0, 0], ["Rh", "2d", 0.5, 0, 0.5], ["C", "4e", 0.2537, 0.1315, 0.465], ["C", "4e", 0.3265, 0.7018, 0.9548], ["C", "4e", 0.4103, 0.0261, 0.33], ["N", "4e", 0.108, 0.2059, 0.4421], ["N", "4e", 0.2234, 0.6828, 0.4276], ["N", "4e", 0.3594, 0.0451, 0.232]], "relaxed_in": "r²SCAN", "starting_structure": "a calculated one from the Open Quantum Materials Database"}, "values": {"electron_mass_mₑ": null, "hole_mass_mₑ": null}, "ground_state": {"method": "r²SCAN", "program": "dft", "energy_above_hull_meV_per_atom": 1, "magnetic_order": "none"}, "notes_on_the_results": {"notes": ["Electrons, whose edge lies at the zone-boundary point k = (0.5, 0.5, −0.5): 16.3 mₑ at 8° from a, 36.0 along b and 59 at 8° from the normal to the ab plane, with a harmonic mean of 28.2. Their density-of-states mass, with all bands and valleys, is 18.3 mₑ. Two bands meet at the edge.", "Holes, whose edge lies at the zone-boundary point k = (0.5, 0.5, −0.5): 25.3 mₑ at 2° from the normal to the bc plane, 27.7 along b and 30.7 at 2° from c, with a harmonic mean of 27.7. Their density-of-states mass, with all bands and valleys, is 19.7 mₑ. Two bands meet at the edge.", "These masses aren't settled, since they fail our usual checks: the holes' interpolated slopes are too far from the calculated ones."]}, "run_times": {"this_property": ["r²SCAN single point with band energies, 5 runs (32 atoms, 18 k-points): from 11 s (bands at 25 k-points) to 95 s (bands at 320 k-points) on 16 vCPUs (AMD EPYC), summing to 4.0 min.", "r²SCAN single point with band energies (32 atoms, 18 k-points, bands at 1 k-point): 21 s on 4 vCPUs (AMD EPYC).", "BoltzTraP2, band interpolation and Boltzmann transport (32 atoms, 10 bands, 162 irreducible k-points): 3 s on 4 vCPUs (AMD EPYC).", "Together these used 65 vCPU-minutes."]}}